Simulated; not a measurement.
{"formula": "RbFeMo2O8", "space_group": "P-3m1", "property": "the optical frequencies, with the atoms that move in each", "method": {"name": "lattice dynamics at Γ, starting from the crystal as relaxed in revPBE+D3", "program": "our DFT code", "run_in": "revPBE+D3", "as_run": ["Our DFT code calculated the vibrations at Γ by perturbation theory in revPBE+D3, for the relaxed crystal, in its magnetic order and averaged over that order's domains."], "in_general": "The harmonic frequencies at the zone centre of the primitive cell are calculated in the ground state's own method and magnetic order, for a metal or an insulator. They leave out the longitudinal shift, anharmonicity and the rest of the zone, so they can't show that a crystal is stable. Against 15 or more crystals' measurements, r²SCAN's and HSE06's highest frequency was typically 2 or 3% off, more if soft. Our DFT code gives the force constants, or VASP the forces on displaced atoms, from which our own scripts take them. The scripts impose the crystal's symmetry and the acoustic sum rule, and find the modes."}, "notes": ["Our DFT code calculated the vibrations at Γ by perturbation theory in revPBE+D3, for the relaxed crystal, in its magnetic order and averaged over that order's domains."], "caution": "Some of these results are doubtful; see the notes after them.", "values": {"lowest_optical_vibration_at_Γ_in_cm⁻¹": -50, "highest_vibration_at_Γ_without_the_longitudinal_shift_in_cm⁻¹": 931}, "structure": {"cell": {"a": 5.76, "c": 7.62}, "sites": [["Rb", "1a", 0, 0, 0], ["Fe", "1b", 0, 0, 0.5], ["Mo", "2d", "1/3", "2/3", 0.273], ["O", "2d", "1/3", "2/3", 0.0451], ["O", "6i", 0.1624, 0.8376, 0.3448]], "relaxed_in": "revPBE+D3", "starting_structure": "a calculated one from the Materials Project"}, "notes_on_the_results": {"notes": ["Optical vibrations at Γ in cm⁻¹, each with the element that has the largest share of its kinetic energy: 50i (100% O), 37 (×2, 76% O), 58 (×2, 80% Rb), 94 (80% Rb), 119 (100% O), 135 (×2, 93% O), 136 (×2, 67% O), 147 (76% Mo), 198 (×2, 76% Fe), 243 (59% Fe), 280 (×2, 96% O), 322 (×2, 92% O), 333 (×2, 88% O), 340 (66% O), 347 (95% O), 351 (×2, 77% O), 720 (×2, 78% O), 750 (×2, 78% O), 846 (83% O), 914 (81% O), 927 (97% O), 931 (100% O). In a polar crystal these are the transverse frequencies.", "An imaginary frequency means that in revPBE+D3 the crystal would distort along that vibration. Moving the atoms along the vibration at 50i cm⁻¹ would lower the space group to P-3.", "By site, the lowest vibration's kinetic energy is 100% O2.", "With an imaginary vibration, no element's frequency in step with its copies is given, nor the root mean square of all."], "on_the_method": {"caveats": ["An imaginary frequency means that in revPBE+D3 the crystal would distort along that vibration.", "D3's coefficients change steeply with this crystal's size, which may have given it a false cell, energy, modulus or magnetic order."]}}, "run_times": {"this_calculation": ["Our DFT code, revPBE+D3 DFPT Γ-point phonons with their ground state (24 atoms, 48 k-points, spin-polarised): 18 min on 16 vCPUs (AMD EPYC)."]}}